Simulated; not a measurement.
{"formula": "Sc12MgNi6", "space_group": "Im-3", "property": "a calculation that gave no result", "of": {"calculation": "magnetocrystalline anisotropy", "settings": {"functional": "r2SCAN", "self-consistent": false}}, "method": {"name": "magnetocrystalline anisotropy, for the crystal as relaxed in r²SCAN", "program": "dft"}, "caution": "The crystal's structure or ground state is in some doubt; see the notes after the results.", "structure": {"cell": {"a": 9.065}, "sites": [["Sc", "24g", 0, 0.1887, 0.3004], ["Mg", "2a", 0, 0, 0], ["Ni", "12e", 0.1287, 0, 0.5]], "relaxed_in": "r²SCAN", "starting_structure": "a calculated one from the Alexandria database"}, "ground_state": {"method": "r²SCAN", "program": "dft", "energy_above_hull_meV_per_atom": 50, "magnetic_order": "ferromagnetic", "kind_of_order_is_decided_in_this_method": false}, "notes_on_the_results": {"notes": ["No orbital moments are given, since the spins' response to spin–orbit coupling could not be solved. By its cubic symmetry the crystal has no anisotropy of second order.", "The remaining notes are on the crystal's structure and ground state.", "The magnetic order is undecided, since the lowest states are too close to rank with confidence. DFT often gives a metal weak moments that the real one lacks, so this one's may not be real."]}, "run_times": {"this_calculation": ["r²SCAN single point with force-theorem magnetic anisotropy, stopped by an error (19 atoms, 5×5×5 k-mesh, spin-polarised): 80 s on 16 vCPUs (Intel Xeon)."]}}